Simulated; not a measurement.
{"formula": "CoAs3", "space_group": "Im-3", "property": "the optical frequencies, with the atoms that move in each", "method": {"name": "lattice dynamics at Γ, starting from the crystal as relaxed in PBE0", "program": "our DFT code", "run_in": "PBE0", "as_run": ["Our DFT code calculated the vibrations at Γ by perturbation theory in PBE0, for the relaxed crystal. The force constants come from a coarser k-mesh than usual, and are corrected by the change that r²SCAN shows between the two."], "in_general": "The harmonic frequencies at the zone centre of the primitive cell are calculated in the ground state's own method and magnetic order, for a metal or an insulator. They leave out the longitudinal shift, anharmonicity and the rest of the zone, so they can't show that a crystal is stable. Against 15 or more crystals' measurements, r²SCAN's and HSE06's highest frequency was typically 2 or 3% off, more if soft. Our DFT code gives the force constants, or VASP the forces on displaced atoms, from which our own scripts take them. The scripts impose the crystal's symmetry and the acoustic sum rule, and find the modes."}, "notes": ["Our DFT code calculated the vibrations at Γ by perturbation theory in PBE0, for the relaxed crystal. The force constants come from a coarser k-mesh than usual, and are corrected by the change that r²SCAN shows between the two."], "structure": {"cell": {"a": 8.166}, "sites": [["Co", "8c", 0.25, 0.25, 0.25], ["As", "24g", 0, 0.1501, 0.3433]], "relaxed_in": "PBE0", "starting_structure": "a measured one from the Crystallography Open Database"}, "values": {"lowest_optical_vibration_at_Γ_in_cm⁻¹": 128, "highest_vibration_at_Γ_without_the_longitudinal_shift_in_cm⁻¹": 342}, "notes_on_the_results": {"notes": ["Optical vibrations at Γ in cm⁻¹, each with the element that has the largest share of its kinetic energy: 128 (×3, 98% As), 135 (×3, 100% As), 170 (64% As), 171 (×3, 86% As), 180 (×3, 100% As), 192 (×2, 62% As), 218 (×2, 100% As), 223 (×3, 88% As), 229 (×3, 100% As), 237 (100% As), 253 (×3, 100% As), 256 (×3, 59% As), 274 (100% As), 287 (×2, 100% As), 308 (×3, 78% Co), 323 (×3, 59% Co), 324 (64% Co), 335 (×2, 62% Co), 342 (×3, 74% Co). In a polar crystal these are the transverse frequencies.", "Each element's frequency in cm⁻¹, if one of its atoms moved in every primitive cell, all in step, with the other atoms held, as a root mean square over sites and directions: Co 292 and As 219. The root mean square of all the frequencies at Γ, with the three acoustic ones as zero, is 240 cm⁻¹."]}, "run_times": {"this_calculation": ["Our DFT code, PBE0 DFPT Γ-point phonons with their ground state (16 atoms, 3×3×3 k-mesh): 9.8 min on 32 vCPUs (Intel Xeon).", "Our DFT code, r²SCAN DFPT Γ-point phonons with their ground state, 2 runs (16 atoms): 99 s (3×3×3 k-mesh) and 12 min (6×6×6 k-mesh) on 16 vCPUs (AMD EPYC).", "Together these used 8.9 vCPU-hours."]}}